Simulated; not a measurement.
{"formula": "Ba3Au4Ge2", "space_group": "C2/m", "property": "electric field gradients and quadrupole couplings", "method": {"name": "r²SCAN", "program": "dft", "known_error": "These runs use's own PAW data, which differ from the ground state's."}, "notes": ["The gradients are for atoms at rest. Vzz is the tensor's principal value of largest size. A coupling is the size of eQVzz/h, for the isotope's tabulated quadrupole moment Q (Stone, IAEA, INDC(NDS)-0833, 2021). A site's number counts its element's sites in the structure's order.", "Spin–orbit coupling is left out, which can move the gradients at and beside Au. In our tests it moved some heavy elements' by next to nothing, and Bi's in Bi₂Se₃ by over half."], "caution": "Some of these results are doubtful; see the notes after them.", "values": {"sites": {"Ba1": {"Vzz_1e21_V_per_m2": -9.18, "asymmetry": 0.52, "isotope": "137Ba", "quadrupole_coupling_size_MHz": 52.4, "highest_NQR_line_MHz": 27.4}, "Ba2": {"Vzz_1e21_V_per_m2": -9.22, "asymmetry": 0.47, "isotope": "137Ba", "quadrupole_coupling_size_MHz": 52.6, "highest_NQR_line_MHz": 27.3}, "Au1": {"Vzz_1e21_V_per_m2": 32.5, "asymmetry": 0.91, "Vzz_axis": "at 89° to its shortest bond (to Ge)", "isotope": "197Au", "quadrupole_coupling_size_MHz": 430, "highest_NQR_line_MHz": 243}, "Au2": {"Vzz_1e21_V_per_m2": 35.3, "asymmetry": 0.51, "Vzz_axis": "at 89° to its shortest bond (to Ge)", "isotope": "197Au", "quadrupole_coupling_size_MHz": 466, "highest_NQR_line_MHz": 243}, "Ge": {"Vzz_1e21_V_per_m2": -7.55, "asymmetry": 0.35, "isotope": "73Ge", "quadrupole_coupling_size_MHz": 35.8, "highest_NQR_line_MHz": 5.9}}}, "structure": {"cell": {"a": 12.28, "b": 4.582, "c": 9.214, "beta": 99.58}, "sites": [["Ba", "2a", 0, 0, 0], ["Ba", "4i", 0.3309, 0, 0.3316], ["Au", "4i", 0.0564, 0, 0.3802], ["Au", "4i", 0.2841, 0, 0.9302], ["Ge", "4i", 0.3949, 0, 0.7136]], "relaxed_in": "r²SCAN", "starting_structure": "a calculated one from the Alexandria database"}, "ground_state": {"method": "r²SCAN", "program": "dft", "energy_above_hull_meV_per_atom": 41, "magnetic_order": "none"}, "notes_on_the_results": {"notes": ["By Löwdin's projections in the DFT code, Au1's d orbitals hold 9.64 electrons, and dxy + dx²−y² − (dxz + dyz)/2 − dz² is −0.07, with z along the axis of Vzz; Au2's d orbitals hold 9.70 electrons, and dxy + dx²−y² − (dxz + dyz)/2 − dz² is −0.03, with z along the axis of Vzz. These counts move charge from anions to cations, so they compare only between sites with like neighbours, and to about 0.03 electron. A positive imbalance makes Vzz more positive, but uneven p orbitals, which aren't counted, often outweigh it.", "The gradient at Au1 and Au2 is less sure than the known error says. Those of linear gold(I) were 11 to 38% too small, and those of square-planar gold(III) up to 1.9 mm/s off, most of all where the measured one is near zero.", "At Ba1, Ba2 and Ge, a coarser mesh of k-points may change the gradient by up to a quarter, or by 0.04 × 10²¹ V/m² where it is small.", "Where the asymmetry is near 1, Vzz's sign and axis say little."]}, "run_times": {"this_property": ["r²SCAN single point with electric field gradients (9 atoms, 1,620 k-points): 52 s on 16 vCPUs (Intel Xeon).", "r²SCAN single point with electric field gradients on a coarser k-mesh as a check (9 atoms, 784 k-points): 2.8 min on 4 vCPUs (Intel Xeon).", "r²SCAN single point (9 atoms, 384 k-points): 19 s on 16 vCPUs (AMD EPYC).", "Together these used 30 vCPU-minutes."]}}